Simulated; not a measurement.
{"formula": "MgTi2Pt2", "space_group": "P4/mbm", "property": "relaxed structure and formation energy", "method": {"name": "r²SCAN", "program": "dft", "known_error": "On alloys and other crystals with few anions or none in our tests, it missed measured formation enthalpies by 0.05 eV per atom and volumes by 1.5% on average. Its competing phases and elements may have used any of our builds. Put on one zero, their energies agreed within 0.13 meV per atom in nine of ten, but about one magnetic run in fifty ended in another state."}, "notes": ["A learned potential took the relaxation's first steps, and DFT finished it. No distortion of lower symmetry was looked for, except any that an order of spins or orbitals brings, so the crystal may be unstable against one.", "The values with spin–orbit coupling rest on a further run, with no atom moved. All the others leave it out.", "The hull is built from a list of measured and predicted phases of these elements, in the same method. Most of those were relaxed by a learned potential and then loosely by DFT, which in a few left the potential's cell as it was.", "In our tests the cohesive energies of 22 transition metals missed by 0.4 eV per atom on average, and a compound carries its elements' errors in proportion.", "The states at the Fermi level are averaged over about 0.1 eV.", "The formation energy is relative to hcp Mg, ω-Ti (lower in r²SCAN than its usual form) and fcc Pt.", "Our list of phases has no other structure of this formula, so none was compared."], "values": {"formation_energy_eV_per_atom": -0.835, "energy_above_hull_meV_per_atom": 42, "cohesive_energy_eV_per_atom": 5.32, "band_gap_eV": 0.0, "states_at_fermi_level_per_eV_per_atom": 0.46, "unenhanced_sommerfeld_coefficient_mJ_per_K2_per_mol_of_atoms": 1.08, "density_g_per_cm3": 10.05, "volume_Å3_per_atom": 16.85, "magnetic_order": "none", "formation_energy_with_spin_orbit_eV_per_atom": -0.829, "band_gap_with_spin_orbit_eV": 0.0, "states_at_fermi_level_with_spin_orbit_per_eV_per_atom": 0.45, "dimensions_of_bonding": 3, "is_polar": false, "nearest_neighbours_Å": {"Ti–Pt": 2.61, "Mg–Pt": 2.89}, "neighbours": {"Mg": "4 Pt at 2.89 Å, 2 Mg at 3.06 Å and 8 Ti at 3.17 Å", "Ti": "6 Pt (2 at 2.61 and 4 at 2.70 Å), 2 Ti at 3.06 Å and 4 Mg at 3.17 Å", "Pt": "6 Ti (2 at 2.61 and 4 at 2.70 Å), 3 Pt (1 at 2.81 and 2 at 3.06 Å) and 2 Mg at 2.89 Å"}, "lowest_mixture_of_other_formulas": [{"formula": "Mg3TiPt2", "space_group": "Fd-3m", "share_of_atoms": 0.4, "formation_energy_eV_per_atom": -0.777, "structure_is_by_analogy": true}, {"formula": "TiPt", "space_group": "P2_1/m", "share_of_atoms": 0.333, "formation_energy_eV_per_atom": -1.005, "structure_is_by_analogy": true}, {"formula": "Ti5Pt3", "space_group": "P-4m2", "share_of_atoms": 0.267, "formation_energy_eV_per_atom": -0.866, "structure_is_by_analogy": true}], "energy_above_that_mixture_meV_per_atom": 42}, "structure": {"cell": {"a": 7.423, "c": 3.059}, "sites": [["Mg", "2a", 0, 0, 0], ["Ti", "4h", 0.1643, 0.6643, 0.5], ["Pt", "4g", 0.3662, 0.8662, 0]], "relaxed_in": "r²SCAN", "before_relaxation": {"source": "a calculated one from the Alexandria database", "space_group": "P4/mbm", "cell": {"a": 7.43, "c": 3.101}, "sites": [["Mg", "2a", 0, 0, 0], ["Ti", "4h", 0.1636, 0.6636, 0.5], ["Pt", "4g", 0.3655, 0.8655, 0]]}}, "notes_on_the_results": {"notes": ["No lower state came from starting with parallel or opposed spins. The first, coarse run had moments, which died in the relaxation."]}, "run_times": {"relaxation_and_ground_state": ["The learned potential PET-MAD, first guess at the structure, which DFT may not use (10 atoms): 10 s on 4 vCPUs (AMD EPYC).", "r²SCAN single point, 10 runs: from 10 s (10 atoms, 192 k-points, light settings) to 31 s (10 atoms, 192 k-points, spin-polarised, light settings) on 4 vCPUs (AMD EPYC), summing to 3.3 min.", "r²SCAN single point (20 atoms, 96 k-points, spin-polarised, light settings): 14 s on 16 vCPUs (AMD EPYC).", "r²SCAN relaxation, 2 runs (10 atoms, 224 k-points, spin-polarised, 6 steps): 19 s each on 16 vCPUs (AMD EPYC).", "r²SCAN single point with band energies (10 atoms, 252 k-points, bands at 150 k-points): 11 s on 16 vCPUs (AMD EPYC).", "r²SCAN single point with density of states (10 atoms, 108 k-points, 864-point k-mesh for the density of states): 22 s on 4 vCPUs (AMD EPYC).", "r²SCAN+SOC single point with density of states (10 atoms, 108 k-points, 864-point k-mesh for the density of states): 15 s on 16 vCPUs (AMD EPYC).", "Together these used 36 vCPU-minutes."]}}